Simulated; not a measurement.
{"formula": "TbMgNi", "space_group": "Cmcm", "property": "orbital make-up of the electronic states", "method": {"name": "r²SCAN, with Löwdin's projections of the states", "program": "our DFT code", "known_error": "In our tests on 61 crystals, our DFT code and VASP agreed within 0.05 eV on a centre and 1 point on a share nine times in ten, but another choice of orbitals often changes a share by 10 to 60% of itself, and typically moves a centre by 0.1 eV, or by 0.3 for an early metal's d and 0.7 for a metal's p."}, "notes": ["Our DFT code projects the states on free atoms' orbitals, made orthogonal by Löwdin's method, and our own script averages over energy, so counts and shares are approximate.", "A shell's centre is the mean energy of the middle 80% of its filled states, over all its element's atoms, and its marks are the means around their 10% and 90% points. Its count includes its share of the bonds, so a formally empty shell has one too.", "Energies are from the Fermi level, and states are counted down to −12 eV, or −17 for Tb 5d. A shell may have gaps between its marks, so its centre is a mean and needn't be a level. Weight in a distant band can pull a mark far out, and the centre too.", "Densities of states are of both spins, and are converged to about 5%, except beside narrow peaks and in dips. Those at the Fermi level are averaged over about 0.1 eV, so beside a steep edge they take in its tail.", "The rest of the states lies in shells that aren't named, such as most elements' outer s, or in no orbital, as between the atoms. Most metals' empty p shells aren't projected on, so their neighbours' counts and shares take in part of that weight.", "The d shell of Tb is wide enough to take in part of the neighbours' states, so its weight in the filled states and at the Fermi level can be too high.", "The remaining notes are on the crystal's structure and ground state.", "Tb is calculated as trivalent, with its 4f electrons held in the core, so their moment and levels are left out. Its PAW file is pslibrary's, regenerated with an added f projector that was set by agreement with VASP."], "caution": "The crystal's structure or ground state is in some doubt; see the notes after the results.", "values": {"filled_shells": {"Tb 5d": {"electrons_per_atom": 2.5, "centre_eV": -2.04, "lower_mark_eV": -3.7, "upper_mark_eV": -0.3}, "Ni 3d": {"electrons_per_atom": 8.9, "centre_eV": -1.86, "lower_mark_eV": -2.8, "upper_mark_eV": -0.9}}, "states_at_the_fermi_level_per_eV_per_atom": 0.64, "mean_states_per_eV_per_atom_in_ranges_from_the_fermi_level": {"−1.5 to 0 eV": 1.11, "−0.3 to 0 eV": 0.71, "0 to 0.3 eV": 0.56, "0 to 1.5 eV": 0.66}, "shares_at_the_fermi_level_percent": {"Tb 5d": 42, "Ni 3d": 25, "the rest": 33}, "states_at_the_fermi_level_per_eV_per_atom_of_its_element": {"Tb 5d": 0.81, "Ni 3d": 0.47}}, "structure": {"cell": {"a": 3.638, "b": 17.719, "c": 3.937}, "sites": [["Tb", "4c", 0, 0.0868, 0.25], ["Mg", "4c", 0, 0.2966, 0.25], ["Ni", "4c", 0, 0.4577, 0.25]], "relaxed_in": "r²SCAN", "starting_structure": "a calculated one from the Materials Project"}, "ground_state": {"method": "r²SCAN", "program": "our DFT code", "energy_above_hull_meV_per_atom": 0, "magnetic_order_without_4f_moments": "none"}, "notes_on_the_results": {"notes": ["Within 1.5 eV of the Fermi level the density of states, per eV and atom and averaged over about 0.1 eV, is highest (2.49) at the lower end of that range. Within 1.5 eV of the Fermi level it is lowest (0.48) at −0.80 eV.", "The remaining notes are on the crystal's structure and ground state.", "Learned potentials relaxed some other structures of this formula and put them higher, and DFT didn't calculate them, so one may still be lower."]}, "run_times": {"this_property": ["Our DFT code, r²SCAN single point with density of states (6 atoms, 900 k-points, 5,508-point k-mesh for the density of states): 27 s on 16 vCPUs (AMD EPYC)."]}}